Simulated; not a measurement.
{"formula": "Sc2AlMoO6", "space_group": "R3", "property": "refractive index and optical absorption", "method": {"name": "r²SCAN+U by independent particles, moved to HSE06's gap, without excitons, local fields, phonons or spin–orbit coupling", "program": "our DFT code", "known_error": "We have no test on magnets, and in our tests on 54 other crystals with direct gaps over 1.2 eV, it missed the refractive index measured below the gap by 3% on average."}, "notes": ["In a magnet one shift for all transitions is crude, and those within an ion's own shell, which colour many such crystals, are missing.", "The onsets share the error of HSE06's gap. In our one test on a magnet of a 4d or 5d metal HSE06's gap was about 2 eV wider than the measured one, and in 44 magnetic insulators of 3d metals it missed by 0.7 eV on average.", "The remaining notes are on the crystal's structure and ground state.", "In r²SCAN+U, our DFT code puts Mo₂O₃, of which our lists have no measured sample, 0.2 eV per Mo below a mixture of Mo and MoO₂, with the metal at its fitted energy. VASP, whose U acts on other orbitals, puts it 0.1 eV above. So the energy of a reaction in which trivalent Mo changes its valence is unsure by a few tenths of an eV per Mo, which can bear on the energy above the hull.", "The gap in r²SCAN+U may be too narrow, but a U on Mo or W can also open a gap in a crystal that is really a metal.", "r²SCAN+U can choose the wrong magnetic order, or give one to a crystal that really has none."], "caution": "Some of these results are doubtful; see the notes after them.", "structure": {"cell": {"a": 5.21, "c": 13.876}, "sites": [["Sc", "3a", 0, 0, 0], ["Sc", "3a", 0, 0, 0.5], ["Al", "3a", 0, 0, 0.2084], ["Mo", "3a", 0, 0, 0.7087], ["O", "9b", 0.0342, 0.3341, 0.2748], ["O", "9b", 0.0517, 0.6756, 0.782]], "relaxed_in": "r²SCAN+U (U = 2.7 eV on Mo)", "starting_structure": "a calculated one from the Alexandria database"}, "values": {"refractive_index_at_long_wavelengths": 2.13, "electronic_permittivity": 4.55, "refractive_index_at_589_nm": 2.2, "refractive_index_at_589_nm_by_polarisation": {"across c": 2.22, "along c": 2.16}, "birefringence_at_long_wavelengths": 0.061, "birefringence_at_589_nm": 0.07, "abbe_number": 22, "onset_of_direct_absorption_at_1_per_μm_eV": 3.31, "onset_above_band_gap_eV": 0.18, "onset_of_direct_absorption_at_10_per_μm_eV": 4.2, "direct_absorption_at_589_nm_per_μm": 0, "efficiency_of_an_ideal_solar_cell_0.5_μm_thick_by_direct_absorption_percent": 2.0}, "ground_state": {"method": "r²SCAN+U", "program": "our DFT code", "energy_above_hull_meV_per_atom": 58, "magnetic_order": "antiferromagnetic"}, "notes_on_the_results": {"notes": ["Every transition is moved down by 0.07 eV, which makes the least direct gap 3.30 eV, as in HSE06. The band gap in HSE06 is 3.13 eV, and without phonons nothing is absorbed between the two.", "The transition across r²SCAN+U's least direct gap is weak: its Kane energy 2|p|²/m is 0.07 eV, as a mean over polarisations (0.10 across c and 0.01 along c). No transition at that point up to 3.0 eV higher has a mean Kane energy of 1 eV.", "The polarisations' onsets lie close together: their spread, from where one reaches 1 per μm to where all do, is 0.08 eV.", "Up to 10 eV, the mean ε₂, smoothed, has peaks of 0.71 at 3.7 eV, 2.4 at 4.5 eV, 5.6 at 6.4 eV and 7.6 at 8.3 eV.", "Sunlight (AM1.5G) offers 1.3 mA/cm² above the band gap of 3.13 eV, of which a film 500 nm thick on a mirror, with no reflection at its front, absorbs 0.8 by direct transitions. With only the radiative loss of a perfect absorber with that gap, a film's efficiency would be 2.0%.", "The order of its spins splits polarisations that the given structure makes alike, so the spread of the onsets is unsure, and the birefringence may owe something to that order.", "HSE06 can hold up moments and open a false gap in a compound of a 4d or 5d metal that is really a metal, as many ruthenates and molybdates are."]}, "run_times": {"this_property": ["Our DFT code, HSE06 single point with band energies (20 atoms, 24 k-points, bands at 6 k-points, spin-polarised): 61 s on 16 vCPUs (AMD EPYC).", "Our DFT code, PBEsol+U single point (20 atoms, 12 k-points, spin-polarised): 10 s on 4 vCPUs (AMD EPYC).", "Our DFT code, HSE06 single point (20 atoms, 24 k-points, spin-polarised): 2.1 min on 16 vCPUs (AMD EPYC).", "Our DFT code, r²SCAN+U single point with independent-particle optics, 2 runs (20 atoms, 216 k-points, spin-polarised): 1.8 min (1 k-point for the optics, 60 empty bands) and 29 min (82 empty bands) on 16 vCPUs (AMD EPYC).", "Together these used 9.0 vCPU-hours."]}}